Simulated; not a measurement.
{"pair": "F–Sc", "atomic_numbers": [9, 21], "series": ["Short-range repulsion between F and another atom", "Short-range repulsion between Sc and another atom"], "about": "The energy of two neutral atoms as they're pushed together, over that of the separate atoms in the same method. It sets how an ion scatters and slows in plasma etching, sputtering and implantation. Each value is that of the lowest electronic state found with the nuclei at rest. A real collision can be too fast to stay in that state, and can eject electrons, and in a solid the neighbours change the last few eV.", "method": "All-electron calculations in PySCF, spin-unrestricted, with scalar relativity (spin-free X2C), Gaussian nuclei, density fitting and no spin–orbit coupling. The basis is Dyall's uncontracted all-electron triple-zeta one, to which we added even-tempered diffuse functions, and d and f functions in its gaps. It has no counterpoise correction. Of the functionals, r²SCAN is the main one, and only ωB97M-V has a term for dispersion.", "search": "At each distance r²SCAN searched the spins and the numbers of filled σ, π, δ and φ orbitals, in the like double-zeta basis, with real orbitals and the symmetry C2v. It moved one electron at a time, tried the neighbouring distances' configurations and orbitals, and tried opposite spins on the two atoms. The other methods ranked up to twelve of its configurations within 2 eV of its lowest, in that basis. Its own lowest few and each of theirs were then run in the triple-zeta basis, where each method gives its lowest. They all start from r²SCAN's orbitals, so they can miss a state that it puts higher or lacks, as where Hartree–Fock would part the two spins further, or slide into another of the same symmetry. No solution's stability was tested, so one may be a saddle point, and too high. For each free atom, up to eight within 2 eV were run in every method. A d-block atom was also run from every high-spin filling of its s and d orbitals, and of their hybrids. Under about 100 eV, Hartree–Fock then made a like search of its own for the pair, and gives the lower of its two results. MP2 and CCSD(T) weren't run on that search's states.", "correlated_methods": "CCSD(T) is unrestricted MP2 in the triple-zeta basis, plus the difference between CCSD(T) and MP2 in the double-zeta one, without its highest empty orbitals. For the pair it's the lowest over the configurations that are lowest in r²SCAN, ωB97M-V or MP2. A run with an amplitude over 0.6 has broken down, and isn't counted, for the pair or for an atom. CCSD(T) also needs the same Hartree–Fock determinant in both bases. So under 100 eV it isn't given where a jump in the difference between their MP2 correlation energies suggests otherwise, as at about 0.2% of points. MP2 and CCSD(T) correlate all 30 electrons.", "formulas": "ZBL, Kr–C and Molière aren't calculations of this pair. They're the general screened Coulomb formulas that simulators of sputtering and implantation use, with the last two on Firsov's screening length, as in SDTrimSP's manual (Mutzke et al., report IPP 2019-02).", "numerical_checks": "A sample of 89 pairs was searched again, about twice as widely. Atoms with open d shells are the hardest to search, and there is one such atom in 39 of those pairs, and two in 14. Of the sample's 1845 distances, the second search was over 0.05 eV lower at 5 (at worst by 0.08 eV, for Mg–La at 2.2 Å, or 4% of its energy of 2.11 eV), and the first at 4 (at worst by 0.12 eV, for Br–Zr at 2 Å, or 7.1% of its energy of -1.67 eV). At 24 test geometries of 12 pairs, a much finer grid, exact integrals on the same density, and dropping fewer nearly dependent functions each moved r²SCAN's repulsion by at most 0.004 eV, and at most 0.7%.", "lab_check": "This sort of pair hasn't been checked against measurements, which we have only for pairs of noble gases. Pairs of noble gases missed our check against 26 curves of 14 pairs, which were fitted to the scattering of fast beams between 1954 and 1974, and mostly come from one review (Leonas, Sov. Phys. Usp. 15, 266 (1973)). At the middles of those curves, from 0.4 to 78 eV, r²SCAN's closest approach is off by a mean 5.4% (the mark was 5%, the signed mean is +3.7% and the worst 13%), CCSD(T)'s by 5.4% and the ZBL formula's by 9.7%. In its changes between pairs, of a mean 0.61 Å, r²SCAN is off by 21% (the mark was a third), with the right sign in 219 of the 222 over 0.1 Å.", "free_atoms_in_r²SCAN": {"F": {"spin": 1, "highest_filled_level_eV": -10.77}, "Sc": {"spin": 1, "highest_filled_level_eV": -3.69}}, "energies_eV": [{"distance_Å": 0.125, "r²SCAN": 9523.3, "LDA": 9510.3, "PBE0": 9522.8, "ωB97M-V": 9526.1, "Hartree–Fock": 9536.0, "MP2": 9525.0, "CCSD(T)": 9527.2, "ZBL": 9197.0, "Kr–C": 9489.7, "Molière": 9079.7}, {"distance_Å": 0.15, "r²SCAN": 6975.4, "LDA": 6962.8, "PBE0": 6975.0, "ωB97M-V": 6978.2, "Hartree–Fock": 6987.7, "MP2": 6977.7, "CCSD(T)": 6979.6, "ZBL": 6701.4, "Kr–C": 6939.5, "Molière": 6649.3}, {"distance_Å": 0.2, "r²SCAN": 4044.1, "LDA": 4033.2, "PBE0": 4043.4, "ωB97M-V": 4046.1, "Hartree–Fock": 4053.2, "MP2": 4045.2, "CCSD(T)": 4046.7, "ZBL": 3907.7, "Kr–C": 4095.1, "Molière": 3941.6}, {"distance_Å": 0.25, "r²SCAN": 2522.8, "LDA": 2513.0, "PBE0": 2522.0, "ωB97M-V": 2524.2, "Hartree–Fock": 2530.2, "MP2": 2523.1, "CCSD(T)": 2524.3, "ZBL": 2471.6, "Kr–C": 2632.5, "Molière": 2559.7}, {"distance_Å": 0.3, "r²SCAN": 1677.5, "LDA": 1668.5, "PBE0": 1676.9, "ωB97M-V": 1678.8, "Hartree–Fock": 1684.8, "MP2": 1677.6, "CCSD(T)": 1679.0, "ZBL": 1650.4, "Kr–C": 1788.9, "Molière": 1769.8}, {"distance_Å": 0.35, "r²SCAN": 1179.4, "LDA": 1171.3, "PBE0": 1178.9, "ωB97M-V": 1180.7, "Hartree–Fock": 1186.1, "MP2": 1179.3, "CCSD(T)": 1181.0, "ZBL": 1146.7, "Kr–C": 1263.9, "Molière": 1280.3}, {"distance_Å": 0.4, "r²SCAN": 863.9, "LDA": 857.3, "PBE0": 863.7, "ωB97M-V": 865.6, "Hartree–Fock": 869.5, "MP2": 864.5, "CCSD(T)": 865.8, "ZBL": 821.9, "Kr–C": 919.3, "Molière": 957.8}, {"distance_Å": 0.45, "r²SCAN": 640.9, "LDA": 635.4, "PBE0": 640.7, "ωB97M-V": 642.4, "Hartree–Fock": 646.2, "MP2": 641.8, "CCSD(T)": 642.7, "ZBL": 604.0, "Kr–C": 684.1, "Molière": 735.0}, {"distance_Å": 0.5, "r²SCAN": 471.7, "LDA": 466.9, "PBE0": 471.5, "ωB97M-V": 472.9, "Hartree–Fock": 475.7, "MP2": 472.4, "CCSD(T)": 472.9, "ZBL": 453.2, "Kr–C": 518.6, "Molière": 575.0}, {"distance_Å": 0.6, "r²SCAN": 253.2, "LDA": 249.5, "PBE0": 253.0, "ωB97M-V": 254.1, "Hartree–Fock": 256.4, "MP2": 253.5, "CCSD(T)": 254.2, "ZBL": 268.2, "Kr–C": 311.6, "Molière": 367.0}, {"distance_Å": 0.7, "r²SCAN": 139.5, "LDA": 136.4, "PBE0": 139.4, "ωB97M-V": 140.3, "Hartree–Fock": 142.7, "MP2": 139.9, "CCSD(T)": 140.6, "ZBL": 167.0, "Kr–C": 196.3, "Molière": 243.3}, {"distance_Å": 0.8, "r²SCAN": 79.92, "LDA": 77.23, "PBE0": 79.85, "ωB97M-V": 80.68, "Hartree–Fock": 83.1, "MP2": 80.45, "CCSD(T)": 81.12, "ZBL": 108.0, "Kr–C": 128.2, "Molière": 165.5}, {"distance_Å": 0.9, "r²SCAN": 47.33, "LDA": 44.97, "PBE0": 47.33, "ωB97M-V": 47.96, "Hartree–Fock": 50.18, "MP2": 47.74, "CCSD(T)": 48.11, "ZBL": 71.96, "Kr–C": 86.27, "Molière": 114.7}, {"distance_Å": 1.0, "r²SCAN": 28.21, "LDA": 25.83, "PBE0": 27.99, "ωB97M-V": 28.35, "Hartree–Fock": 30.9, "MP2": 28.15, "CCSD(T)": 28.57, "ZBL": 49.08, "Kr–C": 59.41, "Molière": 80.53}, {"distance_Å": 1.1, "r²SCAN": 15.59, "LDA": 13.34, "PBE0": 15.44, "ωB97M-V": 15.75, "Hartree–Fock": 18.45, "MP2": 15.48, "CCSD(T)": 15.98, "ZBL": 34.13, "Kr–C": 41.7, "Molière": 57.15}, {"distance_Å": 1.2, "r²SCAN": 7.061, "LDA": 4.965, "PBE0": 6.994, "ωB97M-V": 7.246, "Hartree–Fock": 9.978, "MP2": 6.876, "CCSD(T)": 7.435, "ZBL": 24.13, "Kr–C": 29.72, "Molière": 40.91}, {"distance_Å": 1.3, "r²SCAN": 1.381, "LDA": -0.559, "PBE0": 1.378, "ωB97M-V": 1.56, "Hartree–Fock": 4.19, "MP2": 1.123, "CCSD(T)": 1.688, "ZBL": 17.31, "Kr–C": 21.45, "Molière": 29.49}, {"distance_Å": 1.4, "r²SCAN": -2.233, "LDA": -4.021, "PBE0": -2.189, "ωB97M-V": -2.075, "Hartree–Fock": 0.397, "MP2": -2.534, "CCSD(T)": -2.005, "ZBL": 12.58, "Kr–C": 15.63, "Molière": 21.38}, {"distance_Å": 1.5, "r²SCAN": -4.383, "LDA": -6.038, "PBE0": -4.306, "ωB97M-V": -4.256, "Hartree–Fock": -1.934, "MP2": -4.71, "CCSD(T)": -4.228, "ZBL": 9.249, "Kr–C": 11.49, "Molière": 15.59}], "closest_approach": {"about": "The turning point of a head-on collision with that energy in the centre-of-mass frame, by interpolating each method's energies.", "values": [{"energy_eV": 1, "distance_Å": {"r²SCAN": 1.309, "LDA": 1.267, "PBE0": 1.309, "ωB97M-V": 1.313, "Hartree–Fock": 1.381, "MP2": 1.303, "CCSD(T)": 1.315, "ZBL": 2.346, "Kr–C": 2.357, "Molière": 2.418}, "formulas'_errors_in_%_of_r²SCAN's_distance": {"ZBL": 79.3, "Kr–C": 80.1, "Molière": 84.8}, "of_the_methods_but_Hartree–Fock": {"spread_in_%_of_r²SCAN's_distance": 3.7, "against_ZBL": "all stop the atoms closer together"}}, {"energy_eV": 3, "distance_Å": {"r²SCAN": 1.267, "LDA": 1.231, "PBE0": 1.266, "ωB97M-V": 1.27, "Hartree–Fock": 1.327, "MP2": 1.262, "CCSD(T)": 1.273, "ZBL": 1.9, "Kr–C": 1.96, "Molière": 2.042}, "formulas'_errors_in_%_of_r²SCAN's_distance": {"ZBL": 50.0, "Kr–C": 54.7, "Molière": 61.2}, "of_the_methods_but_Hartree–Fock": {"spread_in_%_of_r²SCAN's_distance": 3.3, "against_ZBL": "all stop the atoms closer together"}}, {"energy_eV": 10, "distance_Å": {"r²SCAN": 1.161, "LDA": 1.135, "PBE0": 1.16, "ωB97M-V": 1.163, "Hartree–Fock": 1.2, "MP2": 1.159, "CCSD(T)": 1.166, "ZBL": 1.474, "Kr–C": 1.546, "Molière": 1.643}, "formulas'_errors_in_%_of_r²SCAN's_distance": {"ZBL": 27.0, "Kr–C": 33.2, "Molière": 41.5}, "of_the_methods_but_Hartree–Fock": {"spread_in_%_of_r²SCAN's_distance": 2.6, "against_ZBL": "all stop the atoms closer together"}}, {"energy_eV": 30, "distance_Å": {"r²SCAN": 0.989, "LDA": 0.974, "PBE0": 0.987, "ωB97M-V": 0.99, "Hartree–Fock": 1.006, "MP2": 0.988, "CCSD(T)": 0.991, "ZBL": 1.137, "Kr–C": 1.197, "Molière": 1.295}, "formulas'_errors_in_%_of_r²SCAN's_distance": {"ZBL": 15.0, "Kr–C": 21.1, "Molière": 31.0}, "of_the_methods_but_Hartree–Fock": {"spread_in_%_of_r²SCAN's_distance": 1.7, "against_ZBL": "all stop the atoms closer together"}}, {"energy_eV": 100, "distance_Å": {"r²SCAN": 0.759, "LDA": 0.754, "PBE0": 0.759, "ωB97M-V": 0.76, "Hartree–Fock": 0.765, "MP2": 0.76, "CCSD(T)": 0.761, "ZBL": 0.818, "Kr–C": 0.862, "Molière": 0.938}, "formulas'_errors_in_%_of_r²SCAN's_distance": {"ZBL": 7.8, "Kr–C": 13.6, "Molière": 23.6}, "of_the_methods_but_Hartree–Fock": {"spread_in_%_of_r²SCAN's_distance": 1.0, "against_ZBL": "all stop the atoms closer together"}}, {"energy_eV": 300, "distance_Å": {"r²SCAN": 0.572, "LDA": 0.57, "PBE0": 0.572, "ωB97M-V": 0.573, "Hartree–Fock": 0.574, "MP2": 0.572, "CCSD(T)": 0.573, "ZBL": 0.578, "Kr–C": 0.608, "Molière": 0.648}, "formulas'_errors_in_%_of_r²SCAN's_distance": {"ZBL": 0.9, "Kr–C": 6.2, "Molière": 13.2}, "of_the_methods_but_Hartree–Fock": {"spread_in_%_of_r²SCAN's_distance": 0.5, "against_ZBL": "all stop the atoms closer together"}}, {"energy_eV": 1000, "distance_Å": {"r²SCAN": 0.376, "LDA": 0.3748, "PBE0": 0.376, "ωB97M-V": 0.3763, "Hartree–Fock": 0.377, "MP2": 0.3761, "CCSD(T)": 0.3763, "ZBL": 0.3701, "Kr–C": 0.3864, "Molière": 0.3923}, "formulas'_errors_in_%_of_r²SCAN's_distance": {"ZBL": -1.6, "Kr–C": 2.8, "Molière": 4.3}, "of_the_methods_but_Hartree–Fock": {"spread_in_%_of_r²SCAN's_distance": 0.4, "against_ZBL": "all stop the atoms farther apart"}}, {"energy_eV": 3000, "distance_Å": {"r²SCAN": 0.2308, "LDA": 0.2304, "PBE0": 0.2308, "ωB97M-V": 0.2308, "Hartree–Fock": 0.2311, "MP2": 0.2308, "CCSD(T)": 0.2308, "ZBL": 0.228, "Kr–C": 0.2344, "Molière": 0.2306}, "formulas'_errors_in_%_of_r²SCAN's_distance": {"ZBL": -1.2, "Kr–C": 1.6, "Molière": -0.1}, "of_the_methods_but_Hartree–Fock": {"spread_in_%_of_r²SCAN's_distance": 0.2, "against_ZBL": "all stop the atoms farther apart"}}]}, "momentum_transfer_cross_section": {"about": "The classical scattering integral of 1 − cos θ over the impact area, at that energy in the centre-of-mass frame, by our own quadrature. A calculated curve counts only where it's positive, so the pair's attraction is left out. The nuclear stopping is the energy that the moving atom loses to one at rest, integrated over the impact area, and so is that area times half its loss in a head-on collision. It's for the elements' mean masses, and leaves out electronic stopping.", "values": [{"energy_eV": 100, "area_Å²": {"r²SCAN": 2.18, "LDA": 2.14, "PBE0": 2.18, "ωB97M-V": 2.19, "Hartree–Fock": 2.23, "MP2": 2.19, "CCSD(T)": 2.2, "ZBL": 2.61, "Kr–C": 2.9, "Molière": 3.43}, "formulas'_errors_in_%_of_r²SCAN's_area": {"ZBL": 19.4, "Kr–C": 32.7, "Molière": 57.4}, "nuclear_stopping": {"F on Sc": {"energy_in_the_laboratory_eV": 142, "eV_Å²": {"r²SCAN": 130.0, "ZBL": 155.0}}, "Sc on F": {"energy_in_the_laboratory_eV": 337, "eV_Å²": {"r²SCAN": 307.0, "ZBL": 366.0}}}}, {"energy_eV": 300, "area_Å²": {"r²SCAN": 1.27, "LDA": 1.26, "PBE0": 1.27, "ωB97M-V": 1.27, "Hartree–Fock": 1.28, "MP2": 1.27, "CCSD(T)": 1.27, "ZBL": 1.35, "Kr–C": 1.5, "Molière": 1.76}, "formulas'_errors_in_%_of_r²SCAN's_area": {"ZBL": 6.9, "Kr–C": 18.6, "Molière": 38.5}, "nuclear_stopping": {"F on Sc": {"energy_in_the_laboratory_eV": 427, "eV_Å²": {"r²SCAN": 226.0, "ZBL": 241.0}}, "Sc on F": {"energy_in_the_laboratory_eV": 1010, "eV_Å²": {"r²SCAN": 534.0, "ZBL": 571.0}}}}, {"energy_eV": 1000, "area_Å²": {"r²SCAN": 0.612, "LDA": 0.608, "PBE0": 0.612, "ωB97M-V": 0.613, "Hartree–Fock": 0.615, "MP2": 0.612, "CCSD(T)": 0.613, "ZBL": 0.59, "Kr–C": 0.649, "Molière": 0.702}, "formulas'_errors_in_%_of_r²SCAN's_area": {"ZBL": -3.6, "Kr–C": 6.1, "Molière": 14.8}, "nuclear_stopping": {"F on Sc": {"energy_in_the_laboratory_eV": 1423, "eV_Å²": {"r²SCAN": 363.0, "ZBL": 350.0}}, "Sc on F": {"energy_in_the_laboratory_eV": 3366, "eV_Å²": {"r²SCAN": 860.0, "ZBL": 829.0}}}}, {"energy_eV": 3000, "area_Å²": {"r²SCAN": 0.249, "LDA": 0.248, "PBE0": 0.249, "ωB97M-V": 0.249, "Hartree–Fock": 0.25, "MP2": 0.249, "CCSD(T)": 0.249, "ZBL": 0.243, "Kr–C": 0.261, "Molière": 0.261}, "formulas'_errors_in_%_of_r²SCAN's_area": {"ZBL": -2.7, "Kr–C": 4.6, "Molière": 4.7}, "nuclear_stopping": {"F on Sc": {"energy_in_the_laboratory_eV": 4268, "eV_Å²": {"r²SCAN": 444.0, "ZBL": 432.0}}, "Sc on F": {"energy_in_the_laboratory_eV": 10099, "eV_Å²": {"r²SCAN": 1050.0, "ZBL": 1020.0}}}}]}, "electronic_states": {"about": "In r²SCAN. The screening is the energy as a share of the bare nuclei's repulsion. The spin is the excess of electrons with one spin over those with the other, or 2S. Where S² is well over S(S + 1), the determinant mixes several spin states, and its spin needn't be the true ground state's. Other methods' spins are given where their lowest configuration's differs. A dipole is positive if the second atom's end is. The next configuration's energy is over the lowest's, and is given only where one that was run lies within 1 eV. It has to differ in its numbers of σ, π, δ or φ electrons, or of doubly filled orbitals.", "values": [{"distance_Å": 0.125, "screening": 0.437, "electrons": "14 σ, 12 π, 4 δ", "spin": 0, "S²": 0.0, "highest_filled_level_eV": -4.4, "dipole_D": 4.95, "starts_tried": 4}, {"distance_Å": 0.15, "screening": 0.384, "electrons": "14 σ, 12 π, 4 δ", "spin": 0, "S²": 0.0, "highest_filled_level_eV": -4.64, "dipole_D": 4.71, "starts_tried": 5}, {"distance_Å": 0.2, "screening": 0.297, "electrons": "14 σ, 12 π, 4 δ", "spin": 0, "S²": 0.0, "highest_filled_level_eV": -4.89, "dipole_D": 4.28, "starts_tried": 5}, {"distance_Å": 0.25, "screening": 0.232, "electrons": "14 σ, 12 π, 4 δ", "spin": 0, "S²": 0.0, "highest_filled_level_eV": -5.03, "dipole_D": 3.36, "starts_tried": 6}, {"distance_Å": 0.3, "screening": 0.185, "electrons": "14 σ, 12 π, 4 δ", "spin": 0, "S²": 0.0, "highest_filled_level_eV": -4.15, "dipole_D": 1.44, "starts_tried": 9}, {"distance_Å": 0.35, "screening": 0.152, "electrons": "14 σ, 12 π, 4 δ", "spin": 0, "S²": 0.0, "highest_filled_level_eV": -2.47, "dipole_D": -0.68, "spin_in_other_methods": {"Hartree–Fock": 2}, "next_configuration_eV": 0.87, "starts_tried": 13}, {"distance_Å": 0.4, "screening": 0.127, "electrons": "15 σ, 12 π, 3 δ", "spin": 2, "S²": 2.0, "highest_filled_level_eV": -3.56, "dipole_D": 1.08, "spin_in_other_methods": {"LDA": 0, "MP2": 0}, "next_configuration_eV": 0.64, "starts_tried": 18}, {"distance_Å": 0.45, "screening": 0.106, "electrons": "15 σ, 12 π, 3 δ", "spin": 2, "S²": 2.0, "highest_filled_level_eV": -3.55, "dipole_D": 1.06, "starts_tried": 21}, {"distance_Å": 0.5, "screening": 0.0867, "electrons": "16 σ, 12 π, 2 δ", "spin": 2, "S²": 2.54, "highest_filled_level_eV": -3.37, "dipole_D": 2.02, "next_configuration_eV": 0.04, "starts_tried": 22}, {"distance_Å": 0.6, "screening": 0.0558, "electrons": "17 σ, 12 π, 1 δ", "spin": 2, "S²": 2.0, "highest_filled_level_eV": -3.13, "dipole_D": 1.0, "spin_in_other_methods": {"Hartree–Fock": 4}, "next_configuration_eV": 0.03, "starts_tried": 21}, {"distance_Å": 0.7, "screening": 0.0359, "electrons": "17 σ, 12 π, 1 δ", "spin": 2, "S²": 2.0, "highest_filled_level_eV": -2.94, "dipole_D": 0.21, "next_configuration_eV": 0.62, "starts_tried": 17}, {"distance_Å": 0.8, "screening": 0.0235, "electrons": "17 σ, 12 π, 1 δ", "spin": 2, "S²": 2.0, "highest_filled_level_eV": -2.82, "dipole_D": -1.29, "next_configuration_eV": 0.62, "starts_tried": 17}, {"distance_Å": 0.9, "screening": 0.0157, "electrons": "17 σ, 12 π, 1 δ", "spin": 2, "S²": 2.0, "highest_filled_level_eV": -2.29, "dipole_D": -2.43, "spin_in_other_methods": {"ωB97M-V": 0, "MP2": 0, "CCSD(T)": 0}, "next_configuration_eV": 0.55, "starts_tried": 18}, {"distance_Å": 1.0, "screening": 0.0104, "electrons": "17 σ, 12 π, 1 δ", "spin": 2, "S²": 2.0, "highest_filled_level_eV": -1.93, "dipole_D": -2.56, "spin_in_other_methods": {"LDA": 0, "PBE0": 0, "ωB97M-V": 0, "Hartree–Fock": 0, "MP2": 0, "CCSD(T)": 0}, "next_configuration_eV": 0.02, "starts_tried": 15}, {"distance_Å": 1.1, "screening": 0.0063, "electrons": "18 σ, 12 π", "spin": 0, "S²": 0.0, "highest_filled_level_eV": -3.55, "dipole_D": -2.67, "next_configuration_eV": 0.31, "starts_tried": 14}, {"distance_Å": 1.2, "screening": 0.00311, "electrons": "18 σ, 12 π", "spin": 0, "S²": 0.0, "highest_filled_level_eV": -3.66, "dipole_D": -2.09, "next_configuration_eV": 0.41, "starts_tried": 12}, {"distance_Å": 1.3, "screening": 0.00066, "electrons": "18 σ, 12 π", "spin": 0, "S²": 0.0, "highest_filled_level_eV": -3.8, "dipole_D": -1.43, "next_configuration_eV": 0.36, "starts_tried": 14}, {"distance_Å": 1.4, "screening": -0.00115, "electrons": "18 σ, 12 π", "spin": 0, "S²": 0.0, "highest_filled_level_eV": -3.93, "dipole_D": -0.77, "next_configuration_eV": 0.23, "starts_tried": 14}, {"distance_Å": 1.5, "screening": -0.00242, "electrons": "18 σ, 12 π", "spin": 0, "S²": 0.0, "highest_filled_level_eV": -4.06, "dipole_D": -0.12, "next_configuration_eV": 0.06, "starts_tried": 14}]}, "convergence_with_the_basis": [{"distance_Å": 0.25, "r²SCAN_eV": {"double_zeta": 2542.5, "triple_zeta": 2522.8, "quadruple_zeta": 2522.2}, "triple_over_quadruple_in_%": 0.0}, {"distance_Å": 0.6, "r²SCAN_eV": {"double_zeta": 258.6, "triple_zeta": 253.2, "quadruple_zeta": 252.9}, "triple_over_quadruple_in_%": 0.1}, {"distance_Å": 1.0, "r²SCAN_eV": {"double_zeta": 29.39, "triple_zeta": 28.21, "quadruple_zeta": 28.15}, "triple_over_quadruple_in_%": 0.2}, {"distance_Å": 1.3, "r²SCAN_eV": {"double_zeta": 1.707, "triple_zeta": 1.381, "quadruple_zeta": 1.37}, "triple_over_quadruple_in_%": 0.9}], "against_VASP": {"about": "How close VASP's PAW files can come. These are other runs than those above: r²SCAN without spin and with Fermi smearing of 0.3 eV, for the pair and its atoms, so that both codes treat spin and occupations alike. The values are free energies. VASP had its PBE-made files, a cubic box of 11 Å and the stated cutoff. Its error is against PySCF with all electrons, and includes those of its frozen cores, its overlapping spheres, its cutoff and its box, and that of PySCF's basis. The box's reached 3.5% in tests with Cs, at 3 eV. VASP's error is given as a percentage only where the all-electron repulsion is over 3 eV. A null is a run that didn't converge or finish, as VASP's may not where its spheres overlap far.", "values": [{"distance_Å": 0.7, "all_electrons_eV": 138.9, "VASP_eV": {"F and Sc at 400 eV": 141.3, "F and Sc_sv at 400 eV": 239.7, "F_h_GW and Sc_sv_GW at 900 eV": 153.2}, "error_in_%": {"F and Sc at 400 eV": 1.7, "F and Sc_sv at 400 eV": 72.5, "F_h_GW and Sc_sv_GW at 900 eV": 10.3}}, {"distance_Å": 0.8, "all_electrons_eV": 79.28, "VASP_eV": {"F and Sc at 400 eV": 102.5, "F and Sc_sv at 400 eV": 144.5, "F_h_GW and Sc_sv_GW at 900 eV": 82.88}, "error_in_%": {"F and Sc at 400 eV": 29.3, "F and Sc_sv at 400 eV": 82.3, "F_h_GW and Sc_sv_GW at 900 eV": 4.5}}, {"distance_Å": 0.9, "all_electrons_eV": 46.58, "VASP_eV": {"F and Sc at 400 eV": 72.58, "F and Sc_sv at 400 eV": 86.36, "F_h_GW and Sc_sv_GW at 900 eV": 47.13}, "error_in_%": {"F and Sc at 400 eV": 55.8, "F and Sc_sv at 400 eV": 85.4, "F_h_GW and Sc_sv_GW at 900 eV": 1.2}}, {"distance_Å": 1.0, "all_electrons_eV": 27.28, "VASP_eV": {"F and Sc at 400 eV": 46.7, "F and Sc_sv at 400 eV": 48.4, "F_h_GW and Sc_sv_GW at 900 eV": 27.52}, "error_in_%": {"F and Sc at 400 eV": 71.2, "F and Sc_sv at 400 eV": 77.4, "F_h_GW and Sc_sv_GW at 900 eV": 0.9}}, {"distance_Å": 1.1, "all_electrons_eV": 14.8, "VASP_eV": {"F and Sc at 400 eV": 25.95, "F and Sc_sv at 400 eV": 24.06, "F_h_GW and Sc_sv_GW at 900 eV": 14.93}, "error_in_%": {"F and Sc at 400 eV": 75.4, "F and Sc_sv at 400 eV": 62.6, "F_h_GW and Sc_sv_GW at 900 eV": 0.9}}, {"distance_Å": 1.2, "all_electrons_eV": 6.327, "VASP_eV": {"F and Sc at 400 eV": 11.64, "F and Sc_sv at 400 eV": 9.909, "F_h_GW and Sc_sv_GW at 900 eV": 6.343}, "error_in_%": {"F and Sc at 400 eV": 83.9, "F and Sc_sv at 400 eV": 56.6, "F_h_GW and Sc_sv_GW at 900 eV": 0.3}}, {"distance_Å": 1.3, "all_electrons_eV": 0.645, "VASP_eV": {"F and Sc at 400 eV": 2.832, "F and Sc_sv at 400 eV": 2.044, "F_h_GW and Sc_sv_GW at 900 eV": 0.617}}, {"distance_Å": 1.4, "all_electrons_eV": -2.998, "VASP_eV": {"F and Sc at 400 eV": -2.197, "F and Sc_sv at 400 eV": -2.368, "F_h_GW and Sc_sv_GW at 900 eV": -3.031}}, {"distance_Å": 1.5, "all_electrons_eV": -5.193, "VASP_eV": {"F and Sc at 400 eV": -4.93, "F and Sc_sv at 400 eV": -4.863, "F_h_GW and Sc_sv_GW at 900 eV": -5.217}}, {"distance_Å": 1.6, "all_electrons_eV": -6.402, "VASP_eV": {"F and Sc at 400 eV": -6.341, "F and Sc_sv at 400 eV": -6.212, "F_h_GW and Sc_sv_GW at 900 eV": -6.416}}, {"distance_Å": 1.8, "all_electrons_eV": -7.12, "VASP_eV": {"F and Sc at 400 eV": -7.162, "F and Sc_sv at 400 eV": -7.043, "F_h_GW and Sc_sv_GW at 900 eV": -7.122}}]}, "run_times": ["a free atom's levels in PySCF, in r²SCAN and then Hartree–Fock, to choose its frozen core, 2 runs (1 atoms): 3 to 15 s each on 16 vCPUs (AMD EPYC).", "all-electron runs of a free atom in PySCF: a search of its configurations in r²SCAN, and then LDA, PBE0, ωB97M-V, Hartree–Fock, MP2 and CCSD(T), 2 runs (1 atoms): 5 to 141 s each on 16 vCPUs (AMD EPYC).", "all-electron runs of the pair at each distance in PySCF: a search of its configurations in r²SCAN, and then LDA, PBE0, ωB97M-V, Hartree–Fock, MP2 and CCSD(T) (2 atoms): 1,609 s on 16 vCPUs (AMD EPYC).", "a search of the pair's configurations, in all-electron Hartree–Fock in PySCF (2 atoms): 112 s on 16 vCPUs (AMD EPYC).", "all-electron runs of a free atom in PySCF, from each high-spin filling of its s and d orbitals: r²SCAN, LDA, PBE0, ωB97M-V, Hartree–Fock, MP2 and CCSD(T) (1 atoms): 102 s on 16 vCPUs (AMD EPYC).", "all-electron r²SCAN single points without spin in PySCF, of the pair and its atoms (2 atoms): 53 s on 16 vCPUs (AMD EPYC)."]}